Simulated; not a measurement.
{"formula": "K4Np3VS8", "space_group": "R-3m", "property": "Mössbauer parameters", "of": {"nucleus": "237Np"}, "method": {"name": "r²SCAN+rVV10", "program": "dft", "known_error": "In our tests its isomer shifts missed 6 measured ones by 6 mm/s on average, of a range of 92."}, "notes": ["The parameters are for atoms at rest. They are calculated with harder PAW data than usual. Velocities are for the γ ray of 59.54 keV. The coupling is eQVzz, for the ground level's tabulated quadrupole moment Q of +3886 mb (Stone, IAEA, INDC(NDS)-0833, 2021).", "The isomer shift is against NpAl₂, from the density at the nucleus by a straight line that is fitted to the measured shifts of 6 sites. So few sites, of which only one is in a metal, make the known error itself unsure. The one of Np(VI) was missed by 16 mm/s when it was left out of the fit. We haven't compared this nucleus's calculated couplings with measured ones.", "Spin–orbit coupling is left out, which can move the gradients at and beside Np. In our tests it moved some heavy elements' by next to nothing, and Bi's in Bi₂Se₃ by over half.", "The gradients are those of the magnetic state, whose order, uneven filling of the orbitals or slight distortion can give a site a gradient or an asymmetry that the structure's symmetry forbids.", "The remaining notes are on the crystal's structure and ground state.", "A partly filled 5f shell has several states in r²SCAN, and a calculation can end in one that is up to 0.1 eV per atom above the lowest, with another gap and another ranking of the magnetic orders.", "The ground state's moments on neptunium are the spins alone, without the orbital moments that spin–orbit coupling brings. The real moments on neptunium, and their order, may be quite different, or they may vanish.", "Without a U, r²SCAN+rVV10 can turn an insulating sulfide or selenide with moments into a metal, as r²SCAN did GaV₄S₈ in our tests, though most such metals had no gap in HSE06 either.", "r²SCAN+rVV10 can give a metal moments that are too large, or that the real one lacks, and can choose the wrong order."], "caution": "The crystal's structure or ground state is in some doubt; see the notes after the results.", "values": {"sites": {"Np": {"isomer_shift_mm_per_s": 12, "quadrupole_coupling_mm_per_s": null}}}, "structure": {"cell": {"a": 7.998, "c": 21.874}, "sites": [["K", "3a", 0, 0, 0], ["K", "9e", 0.5, 0, 0], ["Np", "9d", 0.5, 0, 0.5], ["V", "3b", 0, 0, 0.5], ["S", "6c", 0, 0, 0.237], ["S", "18h", 0.1606, 0.8394, 0.5669]], "relaxed_in": "r²SCAN+rVV10", "starting_structure": "a calculated one from the Alexandria database"}, "ground_state": {"method": "r²SCAN+rVV10", "program": "dft", "energy_above_hull_meV_per_atom": 20, "magnetic_order": "ferromagnetic", "kind_of_order_is_decided_in_this_method": false}, "notes_on_the_results": {"notes": ["At Np the calculation gives a quadrupole coupling eQVzz of +19.96 mm/s, from Vzz = +10.2 at 54° to its shortest bond (to S) and η = 0.88, with Vzz in 10²¹ V/m².", "No quadrupole coupling is given as a value, since the f shell may be partly filled, and this calculation can't be relied on for which of its orbitals are filled.", "No hyperfine field is given, since at Np it usually comes mostly from the 5f electrons' orbital moment, which needs spin–orbit coupling.", "The remaining notes are on the crystal's structure and ground state.", "The magnetic order is undecided, since the lowest states are too close to rank with confidence.", "The ground state's Fermi level lies about 0.3 eV below a gap of about 0.7 eV, with 1 hole between them for every 16 atoms. r²SCAN puts the filled 5f levels of neptunium too high and the empty ones too low, which can close a gap, and then makes its magnetic order unreliable."]}, "run_times": {"this_property": ["r²SCAN+rVV10 single point with electric field gradients, 2 runs (16 atoms, spin-polarised, 800 eV cutoff): 3.5 min (245 k-points) and 5.1 min (448 k-points) on 16 vCPUs (Intel Xeon)."]}}